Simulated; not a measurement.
{"fragment": "SiF2CH3", "formula": "SiCH3F2", "face": "Mo(110)", "about": "Part of a network of reactions for the thermal atomic layer deposition of Mo on itself. The slab was cut from the crystal at rev-vdW-DF2's lattice (a = 3.149 Å), and is 6.7 Å thick, with its lowest 50% of atoms held. In rev-vdW-DF2's tests of this slab with Cl, CO and an adatom, a finer k-mesh than the energies' moved an energy of adsorption by up to 0.03 eV (1.5%), a wider cell (where the site was the same) by 0.02 eV (0.8%), and more held layers by 0.02 eV (0.9%), where the percentages are of those energies' mean size. ", "method": "Plane-wave PAW DFT. rev-vdW-DF2 made the structures and vibrations, from starts that learned potentials proposed, and r²SCAN+rVV10, optB88-vdW and RPBE are single points on those structures. optB88-vdW is close kin to rev-vdW-DF2, so their agreement shows little, and RPBE has no dispersion, so it binds large fragments too weakly. A star marks what is adsorbed. Each fragment is alone in its cell on a clean face, where a film that grows is crowded and rough. Energies are electronic, with no zero-point energy unless they say so. The slab is Mo64, with its lowest 32 atoms held, in a cell of 1.12 nm² by 25 Å, with a dipole correction. Its k-mesh is 2×2 shifted for structures and 3×3 for energies, which are extrapolated from a Gaussian smearing of 0.2 eV. Each energy had a search for lower electronic states. rev-vdW-DF2's also tested for a magnet, and the other methods have spin only where it found one. Free molecules and solids were relaxed in rev-vdW-DF2 too, in cells and meshes of their own, and each method has one cutoff for them and the slab. Atoms count as bonded within 1.22 times the sum of their covalent radii plus 0.1 Å, and hollows of different stacking aren't told apart. Wavenumbers are with the slab held still, so by the reduced mass the stretch of a bond to one of its atoms is too low, by up to about half where that atom is much the lighter.", "search": "The learned potential PET-MAD relaxed 112 starts, which were made by docking it at random sites. It then tried 64 changes to the lowest. Another learned potential relaxed 144 more starts. DFT relaxed 5 of the proposed structures.", "known_errors": ["Against 9 binding energies of H, O and small molecules on Ru, Rh and Ir, derived from measurements, the mean absolute error was 0.33 eV (29% of the mean size) in rev-vdW-DF2, 0.49 (43%) in r²SCAN+rVV10, 0.33 (29%) in optB88-vdW and 0.29 (25%) in RPBE. In rev-vdW-DF2, all of them were too strong. RPBE's error is mostly that of NH₃ and two alkanes, which it binds too weakly or not at all. In rev-vdW-DF2, 7 differences between them of over 0.2 eV (0.61 on average) were 25% off, and 100% had the right sign. So rev-vdW-DF2 missed our pass mark (0.2 eV and 25%, with differences under 50% off and 85% right in sign). Trends between faces are barely tested. No measured case had a halogen, a precursor or a large ligand, or was on Mo or a compound.", "A random 75 early fragments were searched again, about three times as hard and from another seed. In rev-vdW-DF2 that found a state over 0.1 eV lower (3% of a mean formation energy) in 6 of them, by at most 0.8 eV. The larger ones among them had had about 50 to 65 starts on PET-MAD, where later ones have 112."], "first_starts_that_became_something_else_on_PET-MAD": {"SiFCH3* + F*": 10, "CH3* + SiF2*": 1}, "formation_energy_eV": {"reaction": "CH4(g) + SiH4(g) + 2 HF(g) → SiF2CH3* + 3.5 H2(g)", "rev-vdW-DF2": -3.58, "r²SCAN+rVV10": -3.91, "optB88-vdW": -3.7, "RPBE": -2.53, "range": "1.38 eV, 40% of their mean size (0.33 eV without RPBE)", "signs": "agree"}, "in_rev-vdW-DF2": {"bonded": "Si to 3 Mo; F to 1 Mo (×2)", "bonds_to_the_slab_Å": {"Si5–Mo(s)": [2.52, 2.93, 2.93], "F6–Mo(s)": [2.4], "F7–Mo(s)": [2.39]}, "own_bonds_Å": {"C1–H2": 1.1, "C1–H3": 1.1, "C1–H4": 1.1, "C1–Si5": 1.86, "Si5–F6": 1.7, "Si5–F7": 1.7}, "bader_charge_e": -0.48, "bader_charges_e": {"C1": -0.72, "H2": 0.03, "H3": 0.03, "H4": 0.03, "Si5": 1.89, "F6": -0.87, "F7": -0.87}, "work_function_eV": {"clean": 4.84, "with_it": 4.61}, "d_band_centre_of_the_bonded_atoms_when_clean_eV": -0.21, "largest_move_of_a_slab_atom_Å": 0.06, "wavenumbers_cm-1": "58 76 89 110 137 169 185 241 262 358 610 632 705 758 766 1227 1391 1400 2942 3026 3035", "poses_and_their_eV_above_it_on_the_structures_mesh": [["Si to 3 Mo; F to 1 Mo (×2)", 0.0], ["Si to 3 Mo; F to 1 Mo", 0.12]], "structure_Å": "C1 0.00 0.00 3.89; H2 1.04 0.36 3.96; H3 0.01 -1.10 3.98; H4 -0.58 0.43 4.72; Si5 -0.75 0.51 2.26; F6 -2.38 0.11 2.44; F7 -0.92 2.19 2.43; Mo(s) -2.57 -0.15 0.06; Mo(s) 0.20 -0.16 0.02; Mo(s) -0.73 2.45 0.06"}, "run_times": ["a search for a fragment's poses with the learned potential PET-MAD (71 atoms): 281 s on 16 vCPUs (AMD EPYC).", "relaxations with a learned potential, and not DFT (71 atoms): 24 s on one shared H100.", "rev-vdW-DF2 relaxation of a slab, 6 runs (64 to 71 atoms): 29 to 243 s each on 16 vCPUs (AMD EPYC, Intel Xeon).", "rev-vdW-DF2 single point on a slab, with a search for lower electronic states, 3 runs (64 to 71 atoms): 20 to 1,248 s each on 16 vCPUs (AMD EPYC, Intel Xeon).", "r²SCAN+rVV10 single point on a slab, with a search for lower electronic states, 2 runs (64 to 71 atoms): 163 to 166 s each on 16 vCPUs (AMD EPYC).", "optB88-vdW single point on a slab, with a search for lower electronic states, 2 runs (64 to 71 atoms): 41 to 170 s each on 16 vCPUs (AMD EPYC, Intel Xeon).", "RPBE single point on a slab, with a search for lower electronic states, 2 runs (64 to 71 atoms): 45 to 48 s each on 16 vCPUs (AMD EPYC).", "rev-vdW-DF2 force constants of an adsorbate by finite differences in the DFT code, 2 runs (71 atoms): 466 to 590 s each on 16 vCPUs (AMD EPYC, Intel Xeon)."]}